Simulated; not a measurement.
{"material": "amorphous Si₉₄Zr₆ oxynitride with 22% N", "family": "silicate glasses and oxynitrides", "design": {"base": "Si", "second": "Zr", "second_percent": 6, "third": null, "third_percent": 0, "fourth": null, "fourth_percent": 0, "nitrogen": 22}, "nominal_atomic_percent": {"N": 14.15, "O": 50.16, "Si": 33.55, "Zr": 2.14}, "method": "One cell of this glass, which learned potentials quenched from the melt and DFT then relaxed. One cell's values scatter about the glass's. Springs kept the hot anions from pairing. So fast a quench leaves more disorder than a real glass has, and the composition may really crystallise or unmix. VASP then calculated the cells in r²SCAN+rVV10 at one k-point, without spin. A cell counts as relaxed if no force is over 0.15 eV/Å. A learned potential proposes how the ions follow a strain or a field, and directions in which it slides are pinned. That can leave one cell's modulus a fifth too high. The moduli are Voigt's averages, an upper bound. Neighbours are counted within 1.32 times the cation's usual distance to its three nearest anions, and their means are over the cations. The mean bond length averages each kind of bond's median. The formation energy is from the elements' crystals and molecules, whose runs had their own cutoff and k-meshes, with no correction. The electrons' responses are plain r²SCAN's. The spectrum is of independent electrons on a finer mesh, with the empty bands raised by HSE06's shift. Tauc's line is fitted where α is 30,000 to 200,000 per cm, and no gap is given where it ends well below the cells' lowest transitions. The index is at 633 nm, from ε∞ in a finite field, with that spectrum's dispersion.", "check_against_measurements": {"summary": "Against measurements on dense films and bulk glasses of oxides and oxynitrides, this method's mean error, and its root-mean-square error in a change, were: density 1% low and 5% (45 cases); Young's modulus 18% low and 21% (29 cases); index 1% high and 3% (34 cases); dielectric constant κ 3% low and 37% (76 cases); Tauc gap 13% low and 23% (31 cases, and 1 with no value). Over amorphous materials of all sorts, they were 1% high and 2% for 50 bond lengths, and 1% high and 13% for 53 coordination numbers. No formation energy or thermal conductivity was compared.", "properties": {"density": {"bar": "met", "least_change_taken_as_resolved": "12%"}, "Young's modulus": {"bar": "missed, with an error in a change of 21% (23% among films), against a bar of 11% and 64% for predicting no change", "least_change_taken_as_resolved": "26%"}, "refractive index": {"bar": "missed, with an error in a change of 4.1% among films, against a bar of 3.5% and 19% for predicting no change", "least_change_taken_as_resolved": "7%"}, "dielectric constant κ": {"bar": "missed, with an error in a change of 37% (45% among films), against a bar of 15% and 90% for predicting no change", "least_change_taken_as_resolved": "57%"}, "Tauc gap": {"bar": "missed, with an error in a change of 23%, against a bar of 9% and 39% for predicting no change", "least_change_taken_as_resolved": "26%"}, "mean bond length": {"bar": "missed, with an error in a change of 2.7% among films, against a bar of 2% and 22% for predicting no change", "least_change_taken_as_resolved": "4%"}, "mean coordination number": {"bar": "missed, with an error in a change of 13% (15% among films), against a bar of 10% and 69% for predicting no change", "least_change_taken_as_resolved": "17%"}}}, "atoms_in_the_cell": {"N": 14, "O": 49, "Si": 33, "Zr": 2}, "density_g_per_cm3": 2.659, "youngs_modulus_gpa": 93.131, "mean_coordination": 4.057, "mean_bond_length_angstrom": 1.691, "formation_energy_ev_per_atom": -2.505, "static_dielectric_constant": 5.162, "refractive_index": 1.636, "tauc_gap_ev": 5.016, "bulk_modulus_gpa": 63.608, "shear_modulus_gpa": 37.075, "electronic_dielectric_constant": 2.632, "hse06_gap_between_levels_at_gamma_ev": 5.447, "failures": [], "structure_from_the_learned_potential": {"cubic_cell_side_angstrom": 10.932, "positions_angstrom": {"N": [[9.094, 5.95, 10.473], [5.531, 0.269, 9.605], [10.018, 2.921, 8.181], [3.461, 4.664, 6.075], [7.193, 5.944, 2.0], [10.531, 1.724, 10.689], [1.77, 2.366, 1.304], [3.523, 6.193, 8.383], [8.698, 8.799, 2.763], [0.61, 7.942, 3.297], [1.751, 0.86, 3.964], [7.949, 3.138, 6.137], [7.69, 7.805, 6.852], [10.103, 7.884, 5.306]], "O": [[2.715, 4.23, 10.325], [6.077, 1.017, 1.248], [3.813, 4.125, 1.712], [1.259, 5.853, 4.863], [0.979, 6.074, 9.687], [7.507, 5.759, 4.866], [3.572, 1.655, 5.674], [4.618, 6.463, 1.068], [2.078, 6.18, 1.633], [6.492, 5.179, 10.386], [8.159, 4.923, 8.183], [5.349, 6.582, 6.317], [6.33, 10.093, 3.099], [5.624, 4.267, 7.491], [1.675, 10.591, 10.286], [2.101, 8.792, 1.272], [1.918, 8.106, 5.822], [8.61, 3.958, 3.333], [5.964, 1.727, 7.201], [3.576, 10.061, 5.094], [1.388, 10.64, 6.37], [6.507, 8.023, 4.416], [0.475, 0.003, 1.62], [10.604, 2.283, 2.5], [3.932, 10.532, 0.694], [6.769, 7.683, 0.246], [3.286, 8.429, 10.011], [1.104, 2.321, 6.328], [10.21, 1.043, 5.037], [0.005, 4.402, 0.609], [10.853, 7.203, 0.83], [5.521, 7.944, 8.646], [6.427, 10.091, 7.324], [7.874, 9.101, 9.251], [9.434, 6.366, 3.06], [2.758, 3.621, 4.065], [4.491, 0.973, 3.319], [7.194, 1.479, 3.608], [4.127, 2.152, 10.905], [10.338, 4.448, 6.369], [8.605, 0.758, 8.974], [9.639, 9.668, 7.487], [1.593, 4.206, 8.024], [3.655, 6.023, 3.609], [10.121, 10.003, 10.234], [8.249, 9.814, 5.16], [8.298, 3.226, 10.16], [5.455, 3.233, 5.082], [3.402, 9.05, 7.556]], "Si": [[0.151, 2.858, 0.962], [7.443, 9.227, 3.841], [6.011, 0.471, 8.137], [1.239, 7.557, 1.783], [2.244, 5.203, 9.118], [6.757, 6.991, 5.628], [2.786, 9.607, 0.06], [3.1, 3.187, 0.594], [8.988, 3.937, 7.193], [3.578, 5.689, 2.011], [2.57, 9.508, 6.253], [9.847, 7.893, 3.579], [1.062, 1.284, 2.483], [8.064, 5.452, 3.342], [6.164, 6.231, 0.687], [3.399, 0.597, 4.433], [3.83, 3.194, 5.252], [3.898, 7.904, 8.628], [6.299, 3.15, 6.478], [7.997, 4.828, 9.822], [0.421, 3.448, 7.249], [9.349, 2.148, 9.516], [6.827, 8.666, 8.068], [9.096, 10.121, 8.971], [0.252, 0.122, 10.932], [4.523, 5.435, 7.134], [4.94, 0.76, 0.104], [0.807, 7.418, 4.925], [8.993, 8.808, 6.239], [0.82, 0.964, 5.463], [2.7, 5.178, 4.64], [10.722, 5.837, 10.775], [6.027, 0.704, 2.816]], "Zr": [[8.492, 7.39, 1.094], [8.771, 2.306, 4.335]]}}, "structure_relaxed_by_dft": {"cubic_cell_side_angstrom": 10.927, "positions_angstrom": {"N": [[9.078, 5.965, 10.461], [5.513, 0.234, 9.598], [10.026, 2.933, 8.179], [3.465, 4.659, 6.069], [7.168, 5.939, 1.998], [10.522, 1.732, 10.697], [1.766, 2.382, 1.315], [3.523, 6.19, 8.388], [8.712, 8.815, 2.761], [0.613, 7.924, 3.3], [1.761, 0.852, 3.971], [7.952, 3.134, 6.125], [7.686, 7.8, 6.85], [10.101, 7.883, 5.308]], "O": [[2.702, 4.222, 10.321], [6.082, 1.027, 1.237], [3.823, 4.122, 1.708], [1.249, 5.84, 4.86], [0.975, 6.075, 9.689], [7.487, 5.752, 4.86], [3.582, 1.647, 5.679], [4.598, 6.464, 1.054], [2.068, 6.169, 1.625], [6.479, 5.181, 10.365], [8.162, 4.933, 8.162], [5.332, 6.591, 6.306], [6.336, 10.094, 3.083], [5.625, 4.266, 7.481], [1.678, 10.595, 10.284], [2.092, 8.788, 1.272], [1.93, 8.089, 5.817], [8.603, 3.95, 3.317], [5.967, 1.726, 7.197], [3.592, 10.046, 5.095], [1.406, 10.628, 6.378], [6.52, 8.03, 4.41], [0.478, 0.006, 1.626], [10.596, 2.283, 2.518], [3.927, 10.534, 0.714], [6.761, 7.674, 0.246], [3.288, 8.431, 10.015], [1.123, 2.315, 6.332], [10.215, 1.033, 5.053], [10.913, 4.412, 0.626], [10.837, 7.205, 0.835], [5.528, 7.928, 8.652], [6.405, 10.08, 7.309], [7.87, 9.109, 9.243], [9.401, 6.371, 3.054], [2.746, 3.609, 4.064], [4.496, 0.978, 3.318], [7.192, 1.485, 3.613], [4.126, 2.146, 10.896], [10.339, 4.433, 6.343], [8.621, 0.767, 8.967], [9.644, 9.659, 7.49], [1.602, 4.218, 8.007], [3.644, 6.02, 3.607], [10.116, 10.0, 10.236], [8.254, 9.819, 5.16], [8.289, 3.235, 10.138], [5.454, 3.229, 5.072], [3.41, 9.041, 7.562]], "Si": [[0.144, 2.868, 0.977], [7.453, 9.237, 3.834], [5.967, 0.46, 8.123], [1.234, 7.55, 1.785], [2.242, 5.203, 9.117], [6.749, 6.994, 5.626], [2.785, 9.608, 0.068], [3.101, 3.183, 0.594], [8.989, 3.936, 7.18], [3.57, 5.685, 2.008], [2.584, 9.491, 6.254], [9.846, 7.891, 3.58], [1.071, 1.286, 2.492], [8.042, 5.441, 3.335], [6.146, 6.219, 0.682], [3.411, 0.59, 4.435], [3.829, 3.19, 5.248], [3.905, 7.896, 8.638], [6.305, 3.147, 6.468], [7.987, 4.838, 9.803], [0.43, 3.448, 7.24], [9.354, 2.157, 9.513], [6.823, 8.661, 8.065], [9.097, 10.123, 8.969], [0.249, 0.127, 0.004], [4.522, 5.435, 7.13], [4.94, 0.754, 0.099], [0.805, 7.408, 4.927], [8.99, 8.805, 6.242], [0.833, 0.959, 5.47], [2.692, 5.169, 4.641], [10.706, 5.844, 10.772], [6.031, 0.711, 2.805]], "Zr": [[8.472, 7.399, 1.104], [8.788, 2.299, 4.325]]}}, "run_times": ["melt and quench on the learned potential PET-MAD-S 1.6 (with VASP's single points, to correct its pressure), 6 runs (98 to 101 atoms): 3,751 to 7,976 s each on 4 vCPUs (AMD EPYC, Intel Xeon).", "r²SCAN+rVV10 relaxation in VASP, 6 runs (98 to 101 atoms): 259 to 1,425 s each on 16 vCPUs (AMD EPYC, Intel Xeon).", "r²SCAN response to a field in VASP, 4 runs (98 to 101 atoms): 1,181 to 1,474 s each on 16 vCPUs (AMD EPYC, Intel Xeon).", "r²SCAN+rVV10 force constants in VASP, 4 runs (98 to 101 atoms): 571 to 993 s each on 16 vCPUs (AMD EPYC, Intel Xeon).", "r²SCAN+rVV10 elastic constants in VASP, 6 runs (98 to 101 atoms): 657 to 1,297 s each on 16 vCPUs (AMD EPYC, Intel Xeon).", "HSE06 levels in VASP, 4 runs (98 to 101 atoms): 119 to 182 s each on 16 vCPUs (AMD EPYC).", "r²SCAN optical spectrum in VASP, 4 runs (98 to 101 atoms): 386 to 689 s each on 16 vCPUs (AMD EPYC, Intel Xeon).", "r²SCAN response to a field in VASP (again, by damped steps, as the Born charges had missed their sum rule), 2 runs (98 atoms): 1,313 to 1,850 s each on 16 vCPUs (AMD EPYC, Intel Xeon)."]}